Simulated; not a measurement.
{"formula": "La(CN2)Cl", "space_group": "P2_1/m", "property": "lattice thermal conductivity", "of": {"temperature_K": 600}, "method": {"name": "the phonons' Boltzmann equation with three-phonon, four-phonon and isotope scattering, and wave-like tunnelling between branches, on forces from r²SCAN", "program": "The DFT code, phono3py 4.13 and FourPhonon 1.3, with our own scripts for the force constants", "known_error": "In our test of r²SCAN near 300 K on 7 crystals with such strongly damped phonons, it was typically a factor of 1.4 from the measured value, and mostly too low."}, "notes": ["The conductivity is a mean over directions, for the perfect lattice as it is at 0 K, whether or not that survives to this temperature.", "The force constants were fitted to the forces in 142 randomly displaced supercells, with Born charges found by perturbation theory with r²SCAN.", "The strongest bonds set the cubic forces' share, which says little of a loosely held atom.", "The carriers' medians are weighted by the heat that each mode carries, and that of the free path needn't be the product of the other two. These medians follow whichever modes still carry the heat, so more scattering can raise them.", "Branches are counted from the lowest at each wavevector.", "The phonons' mesh has 1,001 wavevectors, and a listed mode's share of the heat is that of all its equivalent wavevectors together. The modes nearest Γ also stand for the longer waves that the mesh misses, so their shares, and those of the lowest frequencies, depend on the mesh.", "Tunnelling between branches is in the conductivity, and is left out of the shares of the heat and of the medians.", "Wavevectors q are in the reciprocal axes of the conventional cell.", "The remaining notes are on the crystal's structure and ground state.", "The gap in r²SCAN is typically 20 to 30% too narrow, by our tests."], "caution": "Some of these results are doubtful; see the notes after them.", "values": {"conductivity_W_per_m_K": 1.9, "conductivity_by_axis_W_per_m_K": {"a": 2.3, "b": 2.1, "c": 1.4}, "principal_conductivities_W_per_m_K": [1.4, 2.1, 2.3], "isotopically_pure_conductivity_W_per_m_K": 1.9, "conductivity_in_100_nm_grains_W_per_m_K": 1.7, "conductivity_by_axis_within_one_100_nm_grain_W_per_m_K": {"a": 2.0, "b": 1.8, "c": 1.2}, "frequency_below_which_heat_is_carried_in_100_nm_grains_cm-1": {"50%": 71, "90%": 179}, "percent_of_heat_by_the_lowest_three_branches_in_100_nm_grains": 63, "lattice_thermal_diffusivity_mm2_per_s": 0.86, "isochoric_heat_capacity_MJ_per_m3_K": 2.24, "heat_carriers": {"median_free_path_nm": 8.1, "median_speed_km_per_s": 2.7, "median_lifetime_ps": 2.9, "percent_of_heat_capacity_that_carries_half_the_heat": 1.2}, "frequency_below_which_heat_is_carried_cm-1": {"50%": 62, "90%": 167}, "percent_of_heat_by_frequency_cm-1": {"0 to 25": 8, "25 to 50": 30, "50 to 75": 21, "75 to 100": 14, "100 to 125": 7, "125 to 150": 6, "150 to 175": 4, "175 to 200": 2, "200 to 225": 1, "225 to 250": 2, "over 250": 4}, "percent_of_heat_by_branch": {"1": 20, "2": 24, "3": 24, "4": 7, "5": 6, "6": 3, "7 to 30": 16}, "modes_that_carry_the_most_heat": [{"branch": 3, "at": "q = (0, 1/13, 0)", "equivalent_wavevectors": 2, "frequency_cm-1": 35, "speed_km_per_s": 5.4, "lifetime_ps": 23, "percent_of_heat": 4.1}, {"branch": 3, "at": "q = (0, 0, 1/7)", "equivalent_wavevectors": 2, "frequency_cm-1": 32, "speed_km_per_s": 5.0, "lifetime_ps": 19, "percent_of_heat": 2.9}, {"branch": 3, "at": "q = (1/11, 0, 0)", "equivalent_wavevectors": 2, "frequency_cm-1": 36, "speed_km_per_s": 6.1, "lifetime_ps": 10, "percent_of_heat": 2.0}, {"branch": 3, "at": "q = (1/11, 1/13, 0)", "equivalent_wavevectors": 4, "frequency_cm-1": 50, "speed_km_per_s": 5.6, "lifetime_ps": 6.1, "percent_of_heat": 1.9}, {"branch": 2, "at": "q = (0, 1/13, 1/7)", "equivalent_wavevectors": 4, "frequency_cm-1": 25, "speed_km_per_s": 2.8, "lifetime_ps": 21, "percent_of_heat": 1.7}, {"branch": 2, "at": "q = (1/11, 0, 0)", "equivalent_wavevectors": 2, "frequency_cm-1": 19, "speed_km_per_s": 3.2, "lifetime_ps": 27, "percent_of_heat": 1.5}, {"branch": 3, "at": "q = (0, 1/13, 1/7)", "equivalent_wavevectors": 4, "frequency_cm-1": 49, "speed_km_per_s": 5.2, "lifetime_ps": 5.1, "percent_of_heat": 1.4}, {"branch": 1, "at": "q = (0, 1/13, 0)", "equivalent_wavevectors": 2, "frequency_cm-1": 18, "speed_km_per_s": 2.9, "lifetime_ps": 24, "percent_of_heat": 1.2}], "heat_capacity_weighted_anharmonic_linewidth_percent_of_frequency": 5.4, "that_linewidth_without_four_phonon_scattering_percent": 3.5, "cubic_forces_at_classical_thermal_displacements_percent_of_harmonic": 21, "four_phonon_percent_of_heat_carrying_phonons_scattering": 13, "tunnelling_percent_of_conductivity": 17}, "structure": {"cell": {"a": 5.338, "b": 4.035, "c": 7.589, "beta": 100.43}, "sites": [["La", "2e", 0.1781, 0.25, 0.236], ["C", "2e", 0.3466, 0.25, 0.8588], ["N", "2e", 0.1225, 0.25, 0.881], ["N", "2e", 0.5676, 0.25, 0.841], ["Cl", "2e", 0.7445, 0.25, 0.4567]], "relaxed_in": "r²SCAN", "starting_structure": "a measured one from the Crystallography Open Database"}, "ground_state": {"method": "r²SCAN", "program": "dft", "energy_above_hull_meV_per_atom": 0, "magnetic_order": "none"}, "notes_on_the_results": {"notes": ["The direction of the lowest principal value lies 4° from the normal to a and b.", "The conductivity would be 23% higher without four-phonon scattering, and 1% lower in the relaxation-time approximation.", "Our own correction for the longest sound waves, which phono3py's mesh samples poorly, gives 10% of the conductivity.", "The grains' walls are taken to scatter every phonon. The conductivity in grains includes 0.34 W/(m K) of tunnelling, which was calculated again with the walls' scattering added to the modes' widths. The values by axis within one grain include tunnelling.", "Tunnelling isn't calculated again for the mean values without four-phonon scattering and with one isotope of each element, but is held at 0.34 W/(m K).", "By the fitted force constants, the lowest optical mode at Γ is 76 cm⁻¹, moving the atoms mostly along a, with 91% of its kinetic energy on La; and the lowest mode of the waves that double the cell, at q = (0, 0, 1/2), is 45 cm⁻¹, moving the atoms mostly along a, with 80% of its kinetic energy on La and 14% on N. A mode can be low because its atoms are heavy, so these shares needn't show which atom is held most loosely.", "At 600 K its phonons are strongly damped. Heat then also shifts their frequencies, which is left out, and can change the value by a third or more.", "A separate calculation of its harmonic spectrum, by frozen waves, found no imaginary mode at its own wavevectors."]}, "run_times": {"this_property": ["Drawing of randomly displaced supercells: 2 s on 4 vCPUs (AMD EPYC).", "r²SCAN single point, 114 runs: from 10 s (30 atoms, 6 k-points) to 25 s (40 atoms, 2×2×2 k-mesh) on 4 vCPUs (AMD EPYC), summing to 33 min.", "r²SCAN single point, 32 runs (50 atoms): from 7 s to 13 s (both of those: 2×2×2 k-mesh) on 16 vCPUs (AMD EPYC), summing to 4.8 min.", "r²SCAN DFPT permittivity and Born charges with their ground state (10 atoms, 60 k-points, further k-points of its own for the field's response): 17 s on 16 vCPUs (AMD EPYC).", "phono3py and FourPhonon, phonon Boltzmann transport with three-phonon scattering and randomly sampled four-phonon processes, after a fit of force constants to given forces (10 atoms, 1,001 three-phonon q-points): 5.7 min on 16 vCPUs (AMD EPYC).", "Together these used 5.1 vCPU-hours."]}}